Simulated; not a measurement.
{"formula": "MnZnGa", "space_group": "Cmcm", "property": "altermagnetism and spin splitting", "method": {"name": "r²SCAN", "program": "dft", "known_error": "Its classing of a given order agreed with a second analysis for all 137 antiferromagnets in our tests, so it is as sure as the calculated order and structure."}, "notes": ["In the calculated order, spins are opposed in half of the Mn–Mn pairs at 2.76 Å and in all at 3.90 Å. The real crystal's pattern can be another.", "The remaining notes are on the crystal's structure and ground state.", "A non-collinear magnetic order, of which none was calculated, may be lower.", "r²SCAN can give a metal moments that are too large, or that the real one lacks, and can choose the wrong order.", "r²SCAN's large moments on Mn made several metals' volumes over 5% too large in our tests."], "caution": "The crystal's structure or ground state is in some doubt; see the notes after the results.", "values": {"is_altermagnet": false, "largest_spin_moment_within_a_sphere_μB": 3.47}, "structure": {"cell": {"a": 3.92, "b": 11.363, "c": 3.9}, "sites": [["Mn", "4c", 0, 0.2484, 0.25], ["Zn", "4c", 0, 0.9145, 0.25], ["Ga", "4c", 0, 0.5916, 0.25]], "relaxed_in": "r²SCAN", "starting_structure": "a calculated one from the Alexandria database"}, "ground_state": {"method": "r²SCAN", "program": "dft", "energy_above_hull_meV_per_atom": 76, "magnetic_order": "antiferromagnetic"}, "notes_on_the_results": {"notes": ["It isn't an altermagnet, since a translation takes one spin's atoms to the other's, which makes the two spins' bands the same at every k-point. None of the orders that were searched is one.", "The remaining notes are on the crystal's structure and ground state.", "In its magnetic order, a distortion strains the crystal by up to 0.4% and shifts atoms by up to 0.04 Å, which is averaged out in the structure that is given."]}}